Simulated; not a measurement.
{"formula": "Y7RhS5", "space_group": "Cmcm", "property": "orbital make-up of the electronic states", "method": {"name": "r²SCAN, with Löwdin's projections of the states", "program": "our DFT code", "known_error": "In our tests on 61 crystals, our DFT code and VASP agreed within 0.05 eV on a centre and 1 point on a share nine times in ten, but another choice of orbitals often changes a share by 10 to 60% of itself, and typically moves a centre by 0.1 eV, or by 0.3 for an early metal's d and 0.7 for a metal's p."}, "notes": ["Our DFT code projects the states on free atoms' orbitals, made orthogonal by Löwdin's method, and our own script averages over energy, so counts and shares are approximate.", "A shell's centre is the mean energy of the middle 80% of its filled states, over all its element's atoms, and its marks are the means around their 10% and 90% points. Its count includes its share of the bonds, so a formally empty shell has one too.", "Energies are from the Fermi level, and states are counted down to −12 eV, or −17 for Y 4d and S 3p. A shell may have gaps between its marks, so its centre is a mean and needn't be a level. Weight in a distant band can pull a mark far out, and the centre too.", "Densities of states are of both spins, and are converged to about 5%, except beside narrow peaks and in dips. Those at the Fermi level are averaged over about 0.1 eV, so beside a steep edge they take in its tail.", "The rest of the states lies in shells that aren't named, such as most elements' outer s, or in no orbital, as between the atoms. Most metals' empty p shells aren't projected on, so their neighbours' counts and shares take in part of that weight.", "The d shell of Y is wide enough to take in part of the neighbours' states, so its weight in the filled states and at the Fermi level can be too high."], "values": {"filled_shells": {"Y 4d": {"electrons_per_atom": 2.1, "centre_eV": null, "lower_mark_eV": null, "upper_mark_eV": -0.3}, "Rh 4d": {"electrons_per_atom": 8.4, "centre_eV": -2.32, "lower_mark_eV": -2.7, "upper_mark_eV": -1.7}, "S 3p": {"electrons_per_atom": 4.6, "centre_eV": -5.39, "lower_mark_eV": -6.5, "upper_mark_eV": -4.5}}, "states_at_the_fermi_level_per_eV_per_atom": 0.44, "mean_states_per_eV_per_atom_in_ranges_from_the_fermi_level": {"−1.5 to 0 eV": 0.41, "−0.3 to 0 eV": 0.46, "0 to 0.3 eV": 0.48, "0 to 1.5 eV": 0.56}, "shares_at_the_fermi_level_percent": {"Y 4d": 76, "Rh 4d": 6, "S 3p": 6, "the rest": 12}, "states_at_the_fermi_level_per_eV_per_atom_of_its_element": {"Y 4d": 0.62, "Rh 4d": 0.35, "S 3p": 0.066}}, "structure": {"cell": {"a": 3.847, "b": 12.871, "c": 23.601}, "sites": [["Y", "4c", 0, 0.4611, 0.25], ["Y", "8f", 0, 0.0901, 0.6107], ["Y", "8f", 0, 0.195, 0.1789], ["Y", "8f", 0, 0.3613, 0.5361], ["Rh", "4c", 0, 0.8056, 0.25], ["S", "4a", 0, 0, 0], ["S", "8f", 0, 0.2758, 0.0709], ["S", "8f", 0, 0.449, 0.6409]], "relaxed_in": "r²SCAN", "starting_structure": "a calculated one from the Alexandria database"}, "ground_state": {"method": "r²SCAN", "program": "our DFT code", "energy_above_hull_meV_per_atom": 3, "magnetic_order": "none"}, "notes_on_the_results": {"notes": ["Part of Y 4d lies far down, among the s bands, which pull its lower mark down to −9.7 eV, and can pull its centre too, which comes out at −3.17 eV, so neither is given as a value.", "Within 1.5 eV of the Fermi level the density of states, per eV and atom and averaged over about 0.1 eV, is highest (0.74) at the upper end of that range. Within 1.5 eV of the Fermi level it is lowest (0.14) at the lower end of that range."]}, "run_times": {"this_property": ["Our DFT code, r²SCAN single point with density of states (26 atoms, 300 k-points, 972-point k-mesh for the density of states): 2.3 min on 16 vCPUs (AMD EPYC)."]}}